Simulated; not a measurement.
{"formula": "Pd8Sn2B", "space_group": "Immm", "property": "Mössbauer parameters", "of": {"nucleus": "119Sn"}, "method": {"name": "r²SCAN", "program": "dft", "known_error": "In our tests its isomer shifts missed 27 measured ones by 0.12 mm/s on average, and its splittings were typically a quarter off, and too large for tin(II)."}, "notes": ["The parameters are for atoms at rest. Velocities are for the γ ray of 23.87 keV. The splitting has the sign of eQVzz, for the excited level's tabulated quadrupole moment Q of −132 mb (Stone, IAEA, INDC(NDS)-0833, 2021).", "The isomer shift is against CaSnO₃ or SnO₂, from the density at the nucleus by a straight line that is fitted to the measured shifts of 27 sites. How well it ranks similar crystals hasn't been tested.", "Spin–orbit coupling is left out, which can move the gradients at and beside Sn. In our tests it moved some heavy elements' by next to nothing, and Bi's in Bi₂Se₃ by over half."], "structure": {"cell": {"a": 4.565, "b": 5.629, "c": 13.05}, "sites": [["Pd", "4g", 0, 0.2433, 0], ["Pd", "4i", 0, 0, 0.1933], ["Pd", "8l", 0, 0.252, 0.381], ["Sn", "4j", 0.5, 0, 0.3184], ["B", "2b", 0, 0.5, 0.5]], "relaxed_in": "r²SCAN", "starting_structure": "a calculated one from the Alexandria database"}, "values": {"sites": {"Sn": {"isomer_shift_mm_per_s": 1.48, "quadrupole_splitting_mm_per_s": 0.41, "Vzz_1e21_V_per_m2": -4.71, "asymmetry": 0.6, "Vzz_axis": "along a"}}}, "ground_state": {"method": "r²SCAN", "program": "dft", "energy_above_hull_meV_per_atom": 77, "magnetic_order": "none"}, "notes_on_the_results": {"notes": ["At Sn, a coarser mesh of k-points changes the quadrupole splitting by 0.02 mm/s.", "By Löwdin's projections, Sn's valence shell holds 1.35 s and 2.65 p electrons, of which the p orbital along the axis of Vzz holds 0.93 electrons, and the two across it 0.86 each on average. These counts move charge from anions to cations, so they compare only between sites with like neighbours, and to about 0.03 electron. In our tests an imbalance of under 0.2 electron followed the gradient poorly. In a few test crystals an s electron was worth about +3.6 mm/s of shift, and a p electron −0.4."]}, "run_times": {"this_property": ["r²SCAN single point with electric field gradients (11 atoms, 1,125 k-points): 21 s on 16 vCPUs (Intel Xeon).", "r²SCAN single point with electric field gradients (11 atoms, 540 k-points): 44 s on 4 vCPUs (Intel Xeon).", "r²SCAN single point (11 atoms, 540 k-points): 76 s on 4 vCPUs (Intel Xeon).", "Together these used 14 vCPU-minutes."]}}